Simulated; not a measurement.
{"formula": "Sr2FePtO6", "space_group": "P2_1/c", "property": "lattice thermal conductivity", "of": {"temperature_K": 600}, "method": {"name": "the phonons' Boltzmann equation with three-phonon, four-phonon and isotope scattering but none by electrons or spins, and wave-like tunnelling between branches, on forces from r²SCAN+U", "program": "The DFT code, phono3py 4.13 and FourPhonon 1.3, with our own scripts for the force constants", "known_error": "In our test on six metals, against the lattice's part in published calculations that have the electrons' scattering, three came within 15% and three were about 2 to 4 times too high, and four carbides and nitrides that we checked for their high values were 4 to 9 times too high."}, "notes": ["The crystal is taken as perfectly ordered, and any mixing of its elements on one kind of site, as in a solid solution, would usually lower the conductivity, and greatly if their masses differ widely.", "The conductivity is a mean over directions, for the perfect lattice as it is at 0 K, whether or not that survives to this temperature.", "The force constants were fitted to the forces in 70 randomly displaced supercells, without the long-range forces of Born charges, which need a gap.", "The forces are those of the ferromagnetic state that was calculated, at 0 K. Heat that the spins carry is left out, and so is their scattering of phonons. That scattering would lower the lattice's part, above all where the spins are disordered.", "The strongest bonds set the cubic forces' share, which says little of a loosely held atom.", "The carriers' medians are weighted by the heat that each mode carries, and that of the free path needn't be the product of the other two. These medians follow whichever modes still carry the heat, so more scattering can raise them.", "Branches are counted from the lowest at each wavevector.", "The phonons' mesh has 405 wavevectors, and a listed mode's share of the heat is that of all its equivalent wavevectors together. The modes nearest Γ also stand for the longer waves that the mesh misses, so their shares, and those of the lowest frequencies, depend on the mesh. The four-phonon rates are sampled at random, so the lifetime and share of a mode that is scattered mostly that way can be far off.", "Tunnelling between branches is in the conductivity, and is left out of the shares of the heat and of the medians.", "An element's sites are numbered in the order in which the structure lists them.", "The heat capacity and the diffusivity too are the vibrations' alone.", "The supercells' electrons are smeared by 0.2 eV, which weakens any anomaly that comes from the Fermi surface.", "Wavevectors q are in the reciprocal axes of the conventional cell.", "The values leave out spin–orbit coupling.", "The remaining notes are on the crystal's structure and ground state.", "The magnetic orders were compared without spin–orbit coupling, which is strong on Pt, and can change which is lowest.", "r²SCAN+U can choose the wrong magnetic order, or give one to a crystal that really has none."], "caution": "Some of these results are doubtful; see the notes after them.", "structure": {"cell": {"a": 5.592, "b": 5.553, "c": 9.651, "beta": 125.39}, "sites": [["Sr", "4e", 0.252, 0.0144, 0.7499], ["Fe", "2a", 0, 0, 0], ["Pt", "2d", 0.5, 0, 0.5], ["O", "4e", 0.2024, 0.0031, 0.2509], ["O", "4e", 0.2555, 0.7282, 0.0252], ["O", "4e", 0.2972, 0.2299, 0.025]], "relaxed_in": "r²SCAN+U (U = 2.5 eV on Fe)", "starting_structure": "a calculated one from the Alexandria database"}, "values": {"conductivity_W_per_m_K": 1.5, "conductivity_by_axis_W_per_m_K": {"a": 1.5, "b": 1.6, "c": 1.4}, "principal_conductivities_W_per_m_K": [1.4, 1.5, 1.6], "isotopically_pure_conductivity_W_per_m_K": 1.5, "conductivity_in_100_nm_grains_W_per_m_K": 1.4, "conductivity_by_axis_within_one_100_nm_grain_W_per_m_K": {"a": 1.4, "b": 1.5, "c": 1.3}, "frequency_below_which_heat_is_carried_in_100_nm_grains_cm-1": {"50%": 65, "90%": 233}, "percent_of_heat_by_the_lowest_three_branches_in_100_nm_grains": 65, "lattice_thermal_diffusivity_mm2_per_s": 0.48, "isochoric_heat_capacity_MJ_per_m3_K": 3.21, "heat_carriers": {"median_free_path_nm": 6.3, "median_speed_km_per_s": 2.7, "median_lifetime_ps": 2.1, "percent_of_heat_capacity_that_carries_half_the_heat": 0.79}, "frequency_below_which_heat_is_carried_cm-1": {"50%": 60, "90%": 216}, "percent_of_heat_by_frequency_cm-1": {"0 to 50": 41, "50 to 100": 32, "100 to 150": 8, "150 to 200": 7, "200 to 250": 3, "250 to 300": 2, "300 to 350": 2, "over 350": 4}, "percent_of_heat_by_branch": {"1": 19, "2": 31, "3": 19, "4": 2, "5": 2, "6": 1, "7 to 60": 26}, "modes_that_carry_the_most_heat": [{"branch": 3, "at": "q = (0, 1/9, 0)", "equivalent_wavevectors": 2, "frequency_cm-1": 40, "speed_km_per_s": 5.8, "lifetime_ps": 10, "percent_of_heat": 5.0}, {"branch": 3, "at": "q = (1/9, 0, −1/5)", "equivalent_wavevectors": 2, "frequency_cm-1": 47, "speed_km_per_s": 6.0, "lifetime_ps": 6.8, "percent_of_heat": 3.9}, {"branch": 3, "at": "q = (1/9, 0, 0)", "equivalent_wavevectors": 2, "frequency_cm-1": 50, "speed_km_per_s": 5.9, "lifetime_ps": 6.5, "percent_of_heat": 3.9}, {"branch": 2, "at": "q = (0, 0, 1/5)", "equivalent_wavevectors": 2, "frequency_cm-1": 29, "speed_km_per_s": 3.3, "lifetime_ps": 14, "percent_of_heat": 2.6}, {"branch": 2, "at": "q = (1/9, 1/9, −1/5)", "equivalent_wavevectors": 4, "frequency_cm-1": 32, "speed_km_per_s": 3.1, "lifetime_ps": 9.1, "percent_of_heat": 2.3}, {"branch": 2, "at": "q = (0, 1/9, 0)", "equivalent_wavevectors": 2, "frequency_cm-1": 21, "speed_km_per_s": 3.1, "lifetime_ps": 13, "percent_of_heat": 1.9}, {"branch": 2, "at": "q = (0, 1/9, 1/5)", "equivalent_wavevectors": 4, "frequency_cm-1": 35, "speed_km_per_s": 3.3, "lifetime_ps": 4.7, "percent_of_heat": 1.4}, {"branch": 1, "at": "q = (1/9, 1/9, 0)", "equivalent_wavevectors": 4, "frequency_cm-1": 32, "speed_km_per_s": 3.0, "lifetime_ps": 6.0, "percent_of_heat": 1.4}], "heat_capacity_weighted_anharmonic_linewidth_percent_of_frequency": 7.7, "cubic_forces_at_classical_thermal_displacements_percent_of_harmonic": 23, "four_phonon_percent_of_heat_carrying_phonons_scattering": 24, "tunnelling_percent_of_conductivity": 37}, "ground_state": {"method": "r²SCAN+U", "program": "dft", "energy_above_hull_meV_per_atom": 0, "magnetic_order": "ferromagnetic", "kind_of_order_is_decided_in_this_method": false}, "notes_on_the_results": {"notes": ["The direction of the lowest principal value lies 4° from the normal to a and b.", "In r²SCAN+U the crystal has no gap, or one of under 0.1 eV. Heat that electrons carry, which is most of a good metal's, is left out, and so is their scattering of phonons. In our test, InAs, InSb and black phosphorus, whose calculated gaps are under 0.1 eV, came within 13% of their measured conductivities. Cu, TiC and θ-TaN came within 15% of the lattice's part in published calculations that have that scattering, but W was 4 times as high. Al was about 2 to 3.5 times as high as published even without it. TiN, HfN, TaC and NbC, which were checked for their high values, were 4 to 9 times as high as published lattice parts.", "The conductivity would be 23% higher without four-phonon scattering, and 1% lower in the relaxation-time approximation.", "Our own correction for the longest sound waves, which phono3py's mesh samples poorly, gives 9% of the conductivity.", "The grains' walls are taken to scatter every phonon. The conductivity in grains includes 0.57 W/(m K) of tunnelling, which was calculated again with the walls' scattering added to the modes' widths. The values by axis within one grain include tunnelling.", "Tunnelling isn't calculated again for the mean values without four-phonon scattering and with one isotope of each element, but is held at 0.57 W/(m K).", "By the fitted force constants, the lowest optical mode at Γ is 66 cm⁻¹, with 53% of its kinetic energy on Sr and 47% on O (24% on O2 and 23% on O3); and the lowest mode of the waves that double the cell, at q = (0, 0, 1/2), is 54 cm⁻¹, moving the atoms mostly along b, with 48% of its kinetic energy on Sr, 31% on O (15% on O2 and 14% on O3) and 16% on Pt. A mode can be low because its atoms are heavy, so these shares needn't show which atom is held most loosely.", "At 600 K its phonons are strongly damped. Heat then also shifts their frequencies, which is left out, and can change the value by a third or more.", "A separate calculation of its harmonic spectrum, by frozen waves, found no imaginary mode at its own wavevectors.", "The remaining notes are on the crystal's structure and ground state.", "The magnetic order is undecided, since the lowest states are too close to rank with confidence.", "The crystal comes out as a metal with its U, which suits insulators: a U favours moments, and an order of charges or orbitals that would open a gap can be missed.", "Spin–orbit coupling takes the ground state's density of states at the Fermi level from 0.32 to 0.40 per eV per atom."]}, "run_times": {"this_property": ["Drawing of randomly displaced supercells: 2 s on 4 vCPUs (AMD EPYC).", "r²SCAN+U single point, 74 runs (spin-polarised): from 52 s (80 atoms, 24 k-points) to 8.6 min (100 atoms, 30 k-points) on 16 vCPUs, summing to 3.9 h.", "phono3py and FourPhonon, phonon Boltzmann transport with three-phonon scattering and randomly sampled four-phonon processes, after a fit of force constants to given forces (20 atoms, 405 three-phonon q-points): 4.2 min on 16 vCPUs (AMD EPYC).", "Together these used 63 vCPU-hours."]}}